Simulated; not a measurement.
{"formula": "ThRh3", "space_group": "Pm-3m", "property": "plasma frequency and Fermi velocity", "method": {"name": "r²SCAN", "program": "The DFT code and BoltzTraP2 26.3.1", "known_error": "In our tests on 28 metals, its plasma frequencies missed the measured ones by 13% in the median and were mostly too high, most of all in the magnets Fe and FeSn, at 1.7 and 2.6 times the measured."}, "notes": ["BoltzTraP2 interpolated the bands from 280 irreducible k-points. The sums over the Fermi surface are at 300 K, without spin–orbit coupling. The plasma frequency is Drude's, unscreened. All electrons are taken to have one mean free path λ, which isn't calculated. Correlations that make electrons heavier are left out."], "caution": "The crystal's structure or ground state is in some doubt; see the notes after the results.", "values": {"plasma_frequency_eV": 5.74, "rms_fermi_velocity_1e5_m_per_s": 5.31, "resistivity_times_mean_free_path_1e-16_ohm_m2": 8.23}, "structure": {"cell": {"a": 4.103}, "sites": [["Th", "1a", 0, 0, 0], ["Rh", "3c", 0, 0.5, 0.5]], "relaxed_in": "r²SCAN", "starting_structure": "a measured one from the Crystallography Open Database"}, "ground_state": {"method": "r²SCAN", "program": "dft", "energy_above_hull_meV_per_atom": 0, "magnetic_order": "none"}, "notes_on_the_results": {"notes": ["On their own k-mesh, these sums have 0.77 states per eV and atom at the Fermi level.", "The remaining notes are on the crystal's structure and ground state.", "Learned potentials relaxed some other structures of this formula and put them higher, and DFT didn't calculate them, so one may still be lower."]}, "run_times": {"this_property": ["r²SCAN single point with band energies, 5 runs (4 atoms, 686 k-points): from 6 s (bands at 56 k-points) to 11 s (bands at 320 k-points) on 4 vCPUs (AMD EPYC), summing to 41 s.", "BoltzTraP2, band interpolation and Boltzmann transport, 3 runs (4 atoms, 5 bands): from 9 s (56 irreducible k-points) to 13 s (280 irreducible k-points) on 4 vCPUs (AMD EPYC), summing to 32 s.", "Together these used 4.9 vCPU-minutes."]}}